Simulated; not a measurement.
{"formula": "GdB2C2", "space_group": "P4/mbm", "property": "optical response and colour of a metal", "method": {"name": "r²SCAN", "program": "dft", "known_error": "In our tests on 21 metals, its reflectance near 633 nm missed the measured one by 4 percentage points in the median, but by 19 to 28 in copper, TiN and AuAl₂, and in an earlier test by 38 in VN."}, "notes": ["The spectrum is that of independent particles, without local fields or spin–orbit coupling. The free electrons' damping isn't calculated, but taken as 0.1 eV. The transitions between bands are smeared by 0.1 eV, and their lifetimes, which would smooth peaks and dips, are left out.", "A reflectance is a flat surface's at normal incidence, and the colour is that of its mirror reflection in daylight. They and ε are means over polarisations. The film is free-standing and has that mean ε, and the sunlight is AM1.5G. The sphere is far smaller than the wavelength, and a value for a range is a mean over photon energy. The dip is the lowest clear local minimum from 390 to 750 nm, and its place is only rough.", "These are the figures of the magnetic order that is given, and can change much with that order. The plasma energy and colour can be far off if the moments are false. r²SCAN misplaces the f levels of Gd, so the transitions from or to them are unreliable.", "The lowest plasmon is taken as the first energy at which ε₁ rises through zero with an ε₂ under 2, or under 5 if that zero is sharp. The strongest peak of energy loss can lie far higher. Over 8 eV ε₁ often grazes zero, so the plasmon can be many eV wide, and another zero could have counted. Its energy hasn't been tested against measurement.", "The remaining notes are on the crystal's structure and ground state.", "r²SCAN can choose the wrong magnetic order in a metal."], "values": {"unscreened_plasma_energy_of_free_electrons_eV": 4.55, "least_unscreened_plasma_energy_over_polarisations_eV": 4.35, "polarisation_of_plasmon_and_onset": "along c", "lowest_plasmon_eV": 17.51, "interband_onset_eV": null, "reflectance_percent": {"450 nm": 23, "550 nm": 26, "633 nm": 33, "650 nm": 36}, "permittivity_at_633_nm": {"ε1": 0.07, "ε2": 5.9}, "dip_in_reflectance": {"wavelength_nm": 500, "reflectance_percent": 21}, "interband_ε2": {"0.5 eV": 44, "0.75 eV": 15, "1 eV": 5.0, "1.25 eV": 2.9, "1.5 eV": 3.6, "2 eV": 5.3, "3 eV": 4.9, "5 eV": 5.6}, "colour_CIELAB": {"L*": 58, "a*": 8, "b*": 5, "C*": 9}, "sunlight_absorbed_by_an_opaque_piece_percent": 53, "daylight_through_a_10_nm_film_percent": 61, "width_of_hyperbolic_range_eV": 0.0, "absorption_of_a_small_sphere_in_water_um2_per_um3": {"400 to 700 nm": 20, "700 to 1350 nm": 17}, "mean_interband_ε2_from_800_to_2500_nm": 11}, "structure": {"cell": {"a": 5.348, "c": 3.659}, "sites": [["Gd", "2a", 0, 0, 0], ["B", "4h", 0.1369, 0.6369, 0.5], ["C", "4h", 0.3382, 0.8382, 0.5]], "relaxed_in": "r²SCAN", "starting_structure": "a calculated one from the Materials Project"}, "ground_state": {"method": "r²SCAN", "program": "dft", "energy_above_hull_meV_per_atom": 0, "magnetic_order": "antiferromagnetic"}, "notes_on_the_results": {"notes": ["The free electrons' plasma energy is 4.55 eV (4.4 across c and 4.9 along c). The plasmon is given for light polarised along c, where the crystal conducts best. That polarisation's ε₁ first rises through zero at 1.96 eV, but with an ε₂ of 3.8 that is too damped to count as a plasmon. With such a loss a zero counts only if its width is under a fifth of its energy, and this one's width is 0.71 eV. The lowest zero that is sharp, or has little loss, is the plasmon at 17.51 eV. By axis, the lowest plasmons are: 1.41 eV across c and none under 8 eV (a zero at 1.96 eV is too damped) along c.", "Up to 8 eV, the mean ε₂ of the transitions between bands has local peaks of 45 at 0.5 eV, 7.9 at 1.8 eV and 6.4 at 4.4 eV. For light polarised along c, the ε₂ of the transitions between bands is already over 1 at 0.3 eV, the lowest energy that is looked at, so no onset is given. A clear window, in which it stays under 1 just above the plasmon, is looked for only where the plasmon lies under 5 eV.", "At 633 nm, depending on the polarisation, it reflects 36% across c and 27% along c, a contrast of 9 points.", "Between 0.5 and 5 eV, a small sphere of it in water absorbs with its most prominent peak at 1.30 eV, where its cross-section for each volume is 28 μm² per μm³ and ε is −3.4 + 3.6i for the polarisation that absorbs most. By 5 eV that cross-section has risen further, to 40. The sphere's plasmon needs ε₁ near −3.5 and a small ε₂.", "From 1.41 eV to 1.83 eV, ε₁ is negative for one polarisation and positive for another. But to count as hyperbolic it has to be larger in size than ε₂ in both, and no such range is 0.05 eV wide. Within that stretch it comes nearest at 1.56 eV, where ε is 4.0 + 6.0i across c and −5.1 + 2.8i along c."]}, "run_times": {"this_property": ["r²SCAN single point with independent-particle optics (10 atoms, 882 k-points, 60 empty bands, spin-polarised): 6.2 min on 16 vCPUs (AMD EPYC)."]}}